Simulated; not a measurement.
{"formula": "BaAs", "space_group": "P-62m", "property": "dielectric response", "method": {"name": "r²SCAN perturbation theory for the field, and r²SCAN+rVV10 finite displacements for the vibrations, at 0 K", "program": "dft", "known_error": "In our tests against measurements, in r²SCAN, electronic permittivities of main-group and closed-shell compounds were typically 4% too high (65 crystals), and static ones under 20 were 4% off (85, mostly measured at room temperature)."}, "notes": ["In our tests on crystals that have gaps under 1.5 eV and no Pb or Bi, the electronic permittivity was up to 40% off.", "The indices and the reflectance, at normal incidence, hold well below the gap and above the vibrations, and the polarisability is by Clausius and Mossotti's relation. A single permittivity is a mean over directions, and the single index and the reflectance follow from the mean electronic permittivity. The principal indices are listed lowest first, and the birefringence is their spread.", "Tensors have x along a and y in the plane of a and b, and a Born tensor is that of the atom at its site's listed position, with a row for each direction of the field. An element's sites are numbered in the structure's order.", "The listed frequencies are harmonic, at Γ and transverse, with each degenerate set given once. Stability away from Γ wasn't calculated.", "The static permittivity is for a cell that keeps its shape, so it leaves out any part from a piezoelectric strain."], "caution": "Some of these results are doubtful; see the notes after them.", "values": {"static_permittivity": 12.9, "electronic_permittivity": 7.3, "ionic_permittivity": 5.57, "refractive_index": 2.7, "principal_refractive_indices": [2.543, 2.543, 2.995], "birefringence": 0.451, "reflectance_below_the_gap": 0.211, "electronic_polarisability_Å3_per_formula_unit": 11.6, "static_permittivity_tensor": [[10.6, 0, 0], [0, 10.6, 0], [0, 0, 17.5]], "electronic_permittivity_tensor": [[6.47, 0, 0], [0, 6.47, 0], [0, 0, 8.97]], "born_charges_e": [{"site": "Ba1", "mean": 2.12, "tensor": [[2.2, 0, 0], [0, 2.12, 0], [0, 0, 2.05]]}, {"site": "Ba2", "mean": 2.4, "tensor": [[2.24, 0, 0], [0, 2.21, 0], [0, 0, 2.76]]}, {"site": "As1", "mean": -2.24, "tensor": [[-2.21, 0, 0], [0, -2.21, 0], [0, 0, -2.29]]}, {"site": "As2", "mean": -2.27, "tensor": [[-2.18, 0.02, 0], [-0.02, -2.18, 0], [0, 0, -2.46]]}], "infrared_active_frequencies_cm-1": [80, 83, 87, 88, 99, 113, 127, 133, 140], "permittivity_that_each_adds": [0.16, 0.1, 0.36, 0.07, 2.29, 0.2, 0.51, 1.1, 0.79], "other_optical_frequencies_cm-1": [67, 73, 75, 80, 83, 96, 113, 114, 114, 121, 207, 210, 246], "highest_polar_longitudinal_frequency_cm-1": 169}, "structure": {"cell": {"a": 8.707, "c": 6.535}, "sites": [["Ba", "3f", 0.3066, 0, 0], ["Ba", "3g", 0.6424, 0, 0.5], ["As", "2e", 0, 0, 0.3108], ["As", "4h", "1/3", "2/3", 0.1951]], "relaxed_in": "r²SCAN+rVV10", "starting_structure": "a calculated one, made by putting other elements into a structure from the Materials Project or the Crystallography Open Database and relaxing it with the learned potential PET-OMat"}, "ground_state": {"method": "r²SCAN+rVV10", "program": "dft", "energy_above_hull_meV_per_atom": 1, "magnetic_order": "none"}, "notes_on_the_results": {"notes": ["The least direct gap is only 0.68 eV in r²SCAN+rVV10, whose gaps are usually too narrow, so the electronic permittivity and the figures that grow with it may be too large. In our tests r²SCAN's ε∞ was 7% above measurement in GaAs, but 29% in Cu₂O, whose band edge has d states.", "Of the 5.57 that the ions add to the mean permittivity, 2.29 comes from the vibration at 99 cm⁻¹ (kinetic energy 53% As and 47% Ba), 1.10 from that at 133 cm⁻¹ (71% As and 29% Ba) and 0.79 from that at 140 cm⁻¹ (60% As and 40% Ba). The lowest vibration that adds 0.1 or more is at 80 cm⁻¹ (93% Ba), and adds 0.16. The polar vibrations' mean frequency, weighted by what each adds and taken over inverse squares, is 108 cm⁻¹.", "The lowest optical vibration's kinetic energy is 66% Ba and 34% As, and the highest one's 99% As.", "The remaining notes are on the crystal's structure and ground state.", "At its size, the gap in r²SCAN+rVV10 is typically 20 to 40% too narrow, by our tests, and can be under half the real one."]}, "run_times": {"this_property": ["r²SCAN+rVV10 finite-difference Γ-point phonons with their ground state (12 atoms, 150 k-points): 2.2 min on 16 vCPUs (AMD EPYC).", "r²SCAN DFPT permittivity and Born charges with their ground state (12 atoms, 150 k-points, further k-points of its own for the field's response): 77 s on 16 vCPUs (AMD EPYC).", "Together these used 55 vCPU-minutes."]}}